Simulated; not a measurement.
{"formula": "PdTe", "space_group": "R3m", "property": "orbital make-up of the electronic states", "method": {"name": "r²SCAN, with Löwdin's projections of the states", "program": "our DFT code", "known_error": "In our tests on 61 crystals, our DFT code and VASP agreed within 0.05 eV on a centre and 1 point on a share nine times in ten, but another choice of orbitals often changes a share by 10 to 60% of itself, and typically moves a centre by 0.1 eV, or by 0.3 for an early metal's d and 0.7 for a metal's p."}, "notes": ["Our DFT code projects the states on free atoms' orbitals, made orthogonal by Löwdin's method, and our own script averages over energy, so counts and shares are approximate.", "A shell's centre is the mean energy of the middle 80% of its filled states, over all its element's atoms, and its marks are the means around their 10% and 90% points. Its count includes its share of the bonds, so a formally empty shell has one too.", "Energies are from the Fermi level, and states are counted down to −12 eV, or −17 for Te 5s and Te 5p. A shell may have gaps between its marks, so its centre is a mean and needn't be a level. Weight in a distant band can pull a mark far out, and the centre too.", "Densities of states are of both spins, and are converged to about 5%, except beside narrow peaks and in dips. Those at the Fermi level are averaged over about 0.1 eV, so beside a steep edge they take in its tail.", "The rest of the states lies in shells that aren't named, such as most elements' outer s, or in no orbital, as between the atoms. Most metals' empty p shells aren't projected on, so their neighbours' counts and shares take in part of that weight.", "These states are calculated without spin–orbit coupling, which would split Te 5p."], "structure": {"cell": {"a": 11.194, "c": 3.769}, "sites": [["Pd", "9b", 0.0848, 0.9152, 0], ["Te", "9b", 0.2202, 0.7798, 0.154]], "relaxed_in": "r²SCAN", "starting_structure": "a calculated one from the Open Quantum Materials Database"}, "values": {"filled_shells": {"Pd 4d": {"electrons_per_atom": 9.2, "centre_eV": -3.46, "lower_mark_eV": -5.3, "upper_mark_eV": -1.8}, "Te 5s": {"electrons_per_atom": 1.8, "centre_eV": -12.03, "lower_mark_eV": -12.9, "upper_mark_eV": -6.8}, "Te 5p": {"electrons_per_atom": 4.1, "centre_eV": -3.8, "lower_mark_eV": -6.0, "upper_mark_eV": -0.9}}, "states_at_the_fermi_level_per_eV_per_atom": 0.42, "mean_states_per_eV_per_atom_in_ranges_from_the_fermi_level": {"−1.5 to 0 eV": 0.52, "−0.3 to 0 eV": 0.35, "0 to 0.3 eV": 0.51, "0 to 1.5 eV": 0.62}, "shares_at_the_fermi_level_percent": {"Te 5p": 57, "Pd 4d": 34, "Te 5s": 4, "the rest": 5}, "states_at_the_fermi_level_per_eV_per_atom_of_its_element": {"Pd 4d": 0.29, "Te 5s": 0.035, "Te 5p": 0.48}}, "ground_state": {"method": "r²SCAN", "program": "our DFT code", "energy_above_hull_meV_per_atom": 5, "magnetic_order": "none"}, "notes_on_the_results": {"notes": ["Within 1.5 eV of the Fermi level the density of states, per eV and atom and averaged over about 0.1 eV, is highest (0.83) at −1.05 eV. Within 1.5 eV of the Fermi level it is lowest (0.33) at −0.55 eV."]}, "run_times": {"this_property": ["Our DFT code, r²SCAN single point with density of states (6 atoms, 10×10×10 k-mesh, 19×19×19 k-mesh for the density of states): 48 s on 16 vCPUs (AMD EPYC)."]}}